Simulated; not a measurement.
{"formula": "Ag3IrF6", "space_group": "P2_1/c", "property": "Bader charges", "method": {"name": "r²SCAN, with Bader's analysis of the density", "program": "our DFT code", "known_error": "In our tests on over 100 crystals, our DFT code's and VASP's mean charges of an element differed by 0.01 e in the median, and by about 0.3 e at most, in perchlorates, where our DFT code's match a calculation with all the electrons."}, "notes": ["A Bader charge is not an oxidation state: in a salt it's usually smaller, and in an alloy it also counts how the atoms share the space.", "Our own script averages the atoms' charges, and gives any maximum of the density on a bond between two like atoms of a non-metal or metalloid to those atoms.", "The values leave out spin–orbit coupling.", "The remaining notes are on the crystal's structure and ground state.", "The ground state's two gaps alone don't show whether spin–orbit coupling has inverted the bands.", "r²SCAN puts Cu's and Ag's filled d levels too high, so such a compound's gap is typically 1 to 2 eV too narrow, and can close.", "With spin–orbit coupling a gap in r²SCAN is usually too narrow, unless the bands are inverted, so it needn't be nearer the real one than the gap without."], "values": {"mean_charges_e": {"Ag": 0.8, "Ir": 1.7, "F": -0.68}, "mean_basin_volumes_Å3": {"Ag": 18.4, "Ir": 13.7, "F": 12.3}}, "structure": {"cell": {"a": 5.814, "b": 6.18, "c": 9.292, "beta": 121.28}, "sites": [["Ag", "2a", 0, 0, 0], ["Ag", "4e", 0.2051, 0.0749, 0.7459], ["Ir", "2d", 0.5, 0, 0.5], ["F", "4e", 0.165, 0.1617, 0.4493], ["F", "4e", 0.2568, 0.7389, 0.4172], ["F", "4e", 0.4104, 0.062, 0.2634]], "relaxed_in": "r²SCAN", "starting_structure": "a calculated one from the Alexandria database"}, "ground_state": {"method": "r²SCAN", "program": "our DFT code", "energy_above_hull_meV_per_atom": 13, "magnetic_order": "none"}, "run_times": {"this_property": ["Our DFT code, r²SCAN single point with Bader charges (20 atoms, 126 k-points): 7 s on 16 vCPUs (AMD EPYC)."]}}